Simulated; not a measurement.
{"formula": "Y2Si2O7", "space_group": "P2_1/c", "property": "Seebeck coefficient against doping and temperature", "of": {"carriers": "holes"}, "method": {"name": "Boltzmann equation at a constant relaxation time, on HSE06's bands with spin–orbit coupling, as our own script fitted them to its levels and r²SCAN's", "program": "The DFT code and BoltzTraP2 26.3.1", "known_error": "In our only tests with gaps over 1 eV in r²SCAN, on three oxides and TiCoSb, whose gaps reach 2.2 eV, it fell short of all 14 measured coefficients, typically by a third. Our checks add no k-points between the lines that a note describes, so a value can occasionally be off by several times what they show, above all where many bands cross near an edge, as in a supercell."}, "notes": ["Each mass is that of one parabolic band with as many holes and the same conductivity or Seebeck coefficient.", "The values without an axis are for grains of all orientations side by side. In so low a symmetry the axes are the conductivity's principal ones, which are found anew at each doping and temperature.", "While one sign of carrier conducts, the coefficient depends on how the relaxation time changes with energy, and not on its length. The second set of values has scattering in proportion to the density of states, which in doped crystals missed measurements by more, nearly always falling short, and sometimes had the wrong sign.", "Doping only moves the Fermi level in the static crystal's bands, which is crude at 10²¹ per cm³. Phonon drag and polarons are left out, and whether the crystal can be so doped or so heated isn't calculated.", "The remaining notes are on the crystal's structure and ground state.", "The gap in r²SCAN is typically 20 to 30% too narrow, by our tests."], "caution": "Some of these results are doubtful; see the notes after them.", "values": {"net_doping_per_cm3": [1e+18, 1e+19, 1e+20, 1e+21], "seebeck_coefficient_microvolt_per_K": {"300 K": [650, 453, 266, 122], "600 K": [773, 575, 378, 194], "900 K": [828, 629, 432, 238]}, "seebeck_coefficient_with_scattering_by_density_of_states_microvolt_per_K": {"300 K": [554, 357, 166, 26], "600 K": [673, 475, 279, 101], "900 K": [744, 546, 348, 160]}, "seebeck_coefficient_by_axis_microvolt_per_K": {"best conducting": {"300 K": [660, 463, 276, 130], "600 K": [781, 583, 386, 198], "900 K": [828, 630, 432, 237]}, "second": {"300 K": [663, 466, 276, 115], "600 K": [764, 566, 369, 181], "900 K": [819, 620, 422, 229]}, "third": {"300 K": [613, 416, 229, null], "600 K": [null, null, null, null], "900 K": [null, null, null, null]}}, "conductivity_over_relaxation_time_1e18_per_ohm_m_s": {"300 K": [0.0096, 0.096, 0.92, 7.2], "600 K": [0.0059, 0.059, 0.58, 5.0], "900 K": [0.004, 0.04, 0.4, 3.7]}, "conductivity_over_relaxation_time_by_axis_1e18_per_ohm_m_s": {"best conducting": {"300 K": [0.013, 0.13, 1.2, 11], "600 K": [0.0084, 0.084, 0.83, 7.4], "900 K": [0.0059, 0.059, 0.58, 5.4]}, "second": {"300 K": [0.0096, 0.096, 0.94, 7.6], "600 K": [0.0059, 0.059, 0.58, 4.9], "900 K": [0.0039, 0.039, 0.38, 3.5]}, "third": {"300 K": [0.0066, 0.065, 0.59, null], "600 K": [null, null, null, null], "900 K": [null, null, null, null]}}, "fermi_level_below_the_valence_band_top_eV": {"300 K": [-0.12, -0.06, 0.0, 0.08], "600 K": [-0.33, -0.21, -0.09, 0.04], "900 K": [-0.57, -0.39, -0.21, -0.03]}, "conductivity_mass_in_electron_masses": {"300 K": [2.9, 2.9, 3.1, 3.9], "600 K": [4.8, 4.8, 4.9, 5.6], "900 K": [7.0, 7.0, 7.1, 7.7]}, "seebeck_mass_in_electron_masses": {"300 K": [3.4, 3.4, 3.6, 4.6], "600 K": [4.4, 4.4, 4.4, 4.5], "900 K": [4.4, 4.4, 4.4, 4.4]}, "highest_power_factor_over_relaxation_time_1e10_W_per_m_K2_s": {"300 K": 11, "600 K": 19, "900 K": 21}, "doping_at_that_power_factor_per_cm3": {"300 K": 8e+20, "600 K": 1e+21, "900 K": 1e+21}, "seebeck_coefficient_at_that_power_factor_microvolt_per_K": {"300 K": 134, "600 K": 194, "900 K": 238}, "gap_of_these_bands_eV": 6.73}, "structure": {"cell": {"a": 4.701, "b": 10.852, "c": 5.595, "beta": 96.09}, "sites": [["Y", "4e", 0.388, 0.1507, 0.5927], ["Si", "4e", 0.1405, 0.6118, 0.3566], ["O", "2a", 0, 0, 0], ["O", "4e", 0.1178, 0.2019, 0.2512], ["O", "4e", 0.2946, 0.5513, 0.135], ["O", "4e", 0.3771, 0.6823, 0.5399]], "relaxed_in": "r²SCAN", "starting_structure": "a calculated one from the Materials Project"}, "ground_state": {"method": "r²SCAN", "program": "dft", "energy_above_hull_meV_per_atom": 0, "magnetic_order": "none"}, "notes_on_the_results": {"notes": ["The bands are r²SCAN's, corrected by a fit to HSE06's own levels at 40 k-points. Near the edges the fit misses a point that is left out of it by about 2 meV, on average.", "The bands have a gap of 6.73 eV, against a gap of 5.62 eV in r²SCAN with spin–orbit coupling.", "Within 0.3 eV of their top, the valence bands have maxima at the zone-boundary point k = (0.5, 0, 0) (one valley), at Γ (one valley, 0.07 eV lower), at the zone-boundary point k = (0.5, 0, 0) (one valley, 0.09 eV lower), at the zone-boundary point k = (0, 0.5, 0) (one valley, 0.12 eV lower) and further off at other points. Here k is in the reciprocal axes of the conventional cell. Valleys with a barrier of under 15 meV between them count as one. Where two bands cross, the interpolation can make the crossing look like a valley.", "The sums count the calculated bands' states within 1.2 eV of the band edges, with BoltzTraP2's limit on the Fermi function's argument (fd._FD_XMAX) set to 60. For the second set, our script finds the mean squared velocity at each energy in bins of 0.005 meV, on up to eight randomly shifted k-meshes.", "BoltzTraP2 interpolated the bands from 358 k-points that symmetry leaves distinct, and misses further points near the edges by about 1 meV. The crystal's lattice planes lie up to 10.9 Å apart, so each k-point near a band edge was put on a line of 12 across the zone, at right angles to those planes. As a check, the sums were repeated with lines of half as many, and with a Fourier series that is smoother from one line to the next, each time with other random shifts. That changes the given tables of Seebeck coefficients and conductivities by 4% or less, with a coefficient's size taken as at least 86 μV/K and at most 500. Any that it changes by over 5%, or doesn't give, is null, as is an axis's coefficient wherever its conductivity is. So is any mass or power factor that rests on one, or itself changes by over 10%, or whose best doping isn't settled.", "The highest power factor is sought among the dopings of 10¹⁷ to 10²¹ per cm³ that give the coefficient the carriers' own sign, and leave the Fermi level within 0.5 eV of the gap. At 600 and 900 K it is still rising at one of those limits."]}, "run_times": {"this_property": ["r²SCAN+SOC single point with band energies, 8 runs (22 atoms, 40 k-points): from 12 s (bands at 12 k-points) to 7.0 min (bands at 80 k-points) on 16 vCPUs, summing to 11 min.", "Gaussian-process model of a hybrid's correction to the bands, 3 runs: 1 to 2 s each on 4 vCPUs (AMD EPYC), summing to 4 s.", "HSE06+SOC single point with band energies, 3 runs (22 atoms, 18 k-points, light settings): from 99 s (bands at 12 k-points) to 4.2 min (bands at 9 k-points) on 16 vCPUs, summing to 8.0 min.", "BoltzTraP2, band interpolation and Boltzmann transport, 3 runs (22 atoms, 18 bands): from 51 s (220 irreducible k-points) to 56 s (358 irreducible k-points) on 4 vCPUs (AMD EPYC), summing to 2.7 min.", "BoltzTraP2, band interpolation and search for valleys (22 atoms, 18 bands, 123 irreducible k-points): 5 s on 4 vCPUs (AMD EPYC).", "Together these used 5.2 vCPU-hours."]}}